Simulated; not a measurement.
{"material": "amorphous As₃₀Ge₂₄S₂₆Se₂₀", "nominal_atomic_percent": {"As": 30.0, "Ge": 24.0, "S": 26.0, "Se": 20.0}, "how_its_cells_were_made": "A learned potential (a NEP) cooled 6 melts of about 100 atoms (starting temperature 1200 K) at 0.7 K/ps, under 0.3 GPa, and another, PET-MAD, annealed them. VASP, in r²SCAN+rVV10 without spin, then relaxed each glass's atoms and volume at 0 K. The melts were cooled under a load, which was chosen to bring six trial glasses near their measured densities. So fast a quench leaves more disorder than a real glass has, and the composition may really crystallise or unmix.", "cell": "Number 4 of 6. One cell's values scatter about the glass's.", "atoms_in_the_cell": {"As": 30, "Ge": 24, "S": 26, "Se": 20}, "structure": {"method": "A learned potential's quench, last relaxed in r²SCAN+rVV10 by our DFT code.", "cubic_cell_side_angstrom": 13.862, "positions_angstrom": {"As": [[10.06, 1.73, 11.44], [11.77, 2.03, 9.57], [13.34, 5.7, 2.59], [7.09, 8.86, 0.66], [7.3, 7.33, 9.58], [11.56, 4.17, 0.25], [7.47, 9.3, 3.04], [3.11, 10.02, 10.16], [5.0, 9.53, 11.68], [1.28, 3.86, 5.29], [0.53, 3.59, 1.8], [0.28, 3.34, 12.01], [11.33, 1.82, 1.06], [5.38, 7.04, 11.22], [2.55, 3.41, 3.22], [5.21, 10.43, 1.16], [5.89, 7.42, 3.51], [3.54, 9.19, 13.71], [3.58, 5.4, 13.27], [2.92, 5.85, 3.01], [0.92, 6.21, 4.5], [11.65, 4.29, 3.7], [6.3, 2.38, 10.88], [2.75, 3.41, 11.91], [2.68, 4.56, 7.22], [6.33, 9.15, 8.26], [1.98, 11.18, 13.54], [9.79, 4.67, 1.94], [4.74, 3.63, 0.78], [12.78, 2.16, 3.05]], "Ge": [[2.34, 13.8, 6.92], [3.95, 8.47, 8.43], [9.42, 7.66, 3.75], [12.02, 9.72, 11.85], [5.62, 0.07, 11.32], [1.16, 10.1, 7.37], [6.71, 3.11, 13.18], [10.35, 1.2, 6.2], [11.14, 4.79, 6.22], [7.4, 13.84, 4.73], [11.93, 10.01, 8.25], [11.85, 12.55, 13.46], [4.26, 12.01, 9.32], [2.18, 10.52, 3.37], [10.01, 4.06, 12.18], [12.17, 4.45, 9.59], [12.78, 12.66, 6.19], [8.03, 6.56, 6.42], [9.5, 11.77, 6.51], [7.15, 13.65, 1.11], [4.71, 1.99, 5.88], [9.43, 12.27, 12.7], [0.09, 9.96, 0.69], [4.63, 5.62, 6.02]], "S": [[13.06, 9.03, 6.63], [13.15, 8.34, 13.23], [8.11, 5.73, 4.36], [9.5, 13.66, 7.69], [6.6, 0.99, 6.54], [0.76, 8.96, 2.59], [3.22, 0.7, 4.87], [2.03, 6.16, 0.91], [10.41, 5.51, 10.49], [5.96, 0.02, 3.02], [7.0, 8.54, 6.19], [12.32, 11.27, 1.43], [8.34, 2.14, 9.97], [0.17, 5.12, 10.63], [12.96, 4.89, 7.51], [8.08, 1.75, 0.5], [7.6, 11.68, 5.37], [13.09, 11.68, 11.75], [8.03, 4.9, 12.89], [10.08, 6.86, 1.7], [5.36, 3.83, 4.81], [9.68, 10.17, 8.06], [12.59, 1.05, 6.2], [4.09, 12.27, 7.15], [12.41, 8.65, 9.93], [9.88, 9.97, 12.32]], "Se": [[5.4, 13.0, 13.51], [10.32, 6.92, 6.88], [3.71, 2.53, 7.97], [8.81, 12.04, 1.3], [5.93, 6.78, 1.21], [3.33, 13.74, 10.67], [3.65, 6.45, 9.71], [2.74, 8.4, 6.4], [1.08, 11.94, 5.37], [13.14, 0.71, 13.83], [9.59, 3.25, 7.11], [0.09, 1.53, 10.37], [12.77, 12.22, 8.53], [11.15, 11.63, 4.84], [4.71, 9.73, 3.51], [3.27, 1.93, 13.73], [6.79, 5.43, 8.11], [2.38, 12.3, 1.76], [9.44, 0.99, 4.02], [6.58, 12.33, 9.87]]}}, "density": {"method": "The volume that VASP's r²SCAN+rVV10 gave after the learned potential's quench.", "known_error": "It was about 4% under the measured density in 32 chalcogenide glasses and films.", "g_per_cm3": 3.99}, "thermal_conductivity": {"method": "Calculated by the harmonic theory of Allen and Feldman, in r²SCAN+rVV10 without spin, by our plane-wave PAW DFT code. That relaxed the cell's atoms again at its volume, to 0.003 eV/Å, and found its force constants by perturbation theory, at 300 eV and Γ. They were interpolated to 4×4×4 wavevectors, with the long-ranged forces of the Born charges. A mode's diffusivity sums its couplings to the others by the heat flux, and we gave that sum's delta function a Gaussian's standard deviation of 0.51 meV, which is four spacings of the lower half of the modes. The modes have Bose–Einstein statistics, and the structure is frozen at every temperature. Anharmonicity, the long free paths of sound waves, any electrons' heat and a film's interfaces are left out.", "known_error": "It usually reads low, and it failed its check on changes. For about 35 chalcogenide glasses and films at room temperature, it gave a median of about 0.75 of the measured value, and 0.6 to 1.15 for eight in ten. Most bulk selenides read about 0.7, as did Ge₂Sb₂Te₅, the best-measured film, while one laboratory's films and two Te-rich glasses mostly read high. It followed the changes among bulk Ge–Ga–Se glasses, but among like tellurides it did worse than assuming none. Other temperatures are unchecked, and many such glasses soften or crystallise below 600 K.", "at_300_k_w_per_m_k": 0.169, "along_x_y_and_z_at_300_k_w_per_m_k": [0.192, 0.133, 0.182], "by_temperature_w_per_m_k": {"100 K": 0.147, "150 K": 0.159, "200 K": 0.164, "250 K": 0.167, "300 K": 0.169, "400 K": 0.171, "500 K": 0.172, "600 K": 0.172}}, "dielectric_response": {"method": "Perturbation theory in r²SCAN+rVV10 by our DFT code, on one shifted k-point, with the ions' part from the harmonic modes at Γ. One soft mode can dominate that part in a cell.", "known_error": "These weren't checked against measurements, and defect levels in a quenched cell's gap can inflate them. In 99 chalcogenide cells the electronic constant was a median 6% above that of a method in VASP, and the static one 9%. In this cell, the program warned that the k-points may be too few for this response.", "electronic_dielectric_constant": 8.9, "static_dielectric_constant": 14.6, "mean_born_charges_e": {"As": 0.43, "Ge": 2.36, "S": -1.69, "Se": -1.28}}, "run_times": ["r²SCAN+rVV10 relaxation, perturbation theory with a field and Allen–Feldman sums in our DFT code (100 atoms): 866 s on 16 vCPUs (AMD EPYC)."]}